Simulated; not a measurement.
{"formula": "TlAlO2", "space_group": "Fd-3m", "property": "Seebeck coefficient against doping and temperature", "of": {"carriers": "holes"}, "method": {"name": "Boltzmann equation at a constant relaxation time, on r²SCAN's bands with spin–orbit coupling", "program": "The DFT code and BoltzTraP2 26.3.1", "known_error": "In our only tests with gaps over 1 eV in r²SCAN, on three oxides and TiCoSb, whose gaps reach 2.2 eV, it fell short of all 14 measured coefficients, typically by a third."}, "notes": ["BoltzTraP2 interpolated the bands from 184 k-points that symmetry leaves distinct, and misses further points near the edges by about 1 meV.", "Each mass is that of one parabolic band with as many holes and the same conductivity or Seebeck coefficient.", "While one sign of carrier conducts, the coefficient depends on how the relaxation time changes with energy, and not on its length. The second set of values has scattering in proportion to the density of states, which in doped crystals missed measurements by more, nearly always falling short, and sometimes had the wrong sign.", "Doping only moves the Fermi level in the static crystal's bands, which is crude at 10²¹ per cm³. Phonon drag and polarons are left out, and whether the crystal can be so doped or so heated isn't calculated.", "The remaining notes are on the crystal's structure and ground state.", "A real form can lie above another if it is made at high pressure or temperature. DFT can also misrank two forms, as r²SCAN puts rutile above anatase, and hcp Co above bcc.", "The gap in r²SCAN is typically 20 to 30% too narrow, by our tests.", "With spin–orbit coupling a gap in r²SCAN is usually too narrow, so it needn't be nearer the real one than the gap without."], "caution": "Some of these results are doubtful; see the notes after them.", "values": {"net_doping_per_cm3": [1e+18, 1e+19, 1e+20, 1e+21], "seebeck_coefficient_microvolt_per_K": {"300 K": [766, 567, 369, 172], "600 K": [820, 622, 424, 225], "900 K": [850, 652, 454, 255]}, "seebeck_coefficient_with_scattering_by_density_of_states_microvolt_per_K": {"300 K": [758, 559, 361, 168], "600 K": [816, 618, 420, 222], "900 K": [846, 648, 450, 251]}, "conductivity_over_relaxation_time_1e18_per_ohm_m_s": {"300 K": [0.013, 0.13, 1.3, 12], "600 K": [0.011, 0.11, 1.1, 11], "900 K": [0.01, 0.1, 1.0, 10]}, "fermi_level_below_the_valence_band_top_eV": {"300 K": [-0.18, -0.12, -0.06, 0.01], "600 K": [-0.39, -0.28, -0.16, -0.03], "900 K": [-0.63, -0.45, -0.27, -0.08]}, "conductivity_mass_in_electron_masses": {"300 K": [2.2, 2.2, 2.2, 2.3], "600 K": [2.5, 2.5, 2.5, 2.5], "900 K": [2.7, 2.7, 2.7, 2.8]}, "seebeck_mass_in_electron_masses": {"300 K": [8.2, 8.2, 8.2, 7.5], "600 K": [6.3, 6.3, 6.3, 5.9], "900 K": [5.3, 5.3, 5.3, 5.1]}, "highest_power_factor_over_relaxation_time_1e10_W_per_m_K2_s": {"300 K": 36, "600 K": 56, "900 K": 65}, "doping_at_that_power_factor_per_cm3": {"300 K": 1e+21, "600 K": 1e+21, "900 K": 1e+21}, "seebeck_coefficient_at_that_power_factor_microvolt_per_K": {"300 K": 175, "600 K": 225, "900 K": 255}, "gap_of_these_bands_eV": 2.01}, "structure": {"origin_choice": 2, "cell": {"a": 7.997}, "sites": [["Tl", "8a", 0.125, 0.125, 0.125], ["Al", "8b", 0.375, 0.375, 0.375], ["O", "16d", 0.5, 0.5, 0.5]], "relaxed_in": "r²SCAN", "starting_structure": "a measured one from the Crystallography Open Database"}, "ground_state": {"method": "r²SCAN", "program": "dft", "energy_above_hull_meV_per_atom": 58, "magnetic_order": "none"}, "notes_on_the_results": {"notes": ["The bands have a gap of 2.01 eV, against a gap of 2.64 eV without spin–orbit coupling.", "Within 0.3 eV of their top, the valence bands have maxima at L (one valley), at Γ (one valley) and at Γ (one valley, 0.02 eV lower). Valleys with a barrier of under 15 meV between them count as one.", "The highest power factor is sought among the dopings of 10¹⁷ to 10²¹ per cm³ that give the coefficient the carriers' own sign, and leave the Fermi level within 0.5 eV of the gap. At 600 and 900 K it is still rising at one of those limits.", "The remaining notes are on the crystal's structure and ground state.", "Its volume ends 7% larger than in the measured structure from which it began, which is beyond the usual error.", "The crystal's relaxation began in space group R-3m with 8 atoms in the primitive cell, and ended within 0.03 Å of the higher symmetry of space group Fd-3m.", "The crystal lies 58 meV per atom above another structure of this formula, one from Alexandria in space group R32."]}, "run_times": {"this_property": ["r²SCAN+SOC single point with band energies, 2 runs (8 atoms, 4×4×4 k-mesh): 9 s (bands at 44 k-points) and 20 s (bands at 160 k-points) on 16 vCPUs (Intel Xeon).", "r²SCAN+SOC single point with band energies (8 atoms, 4×4×4 k-mesh, bands at 16 k-points): 11 s on 4 vCPUs (Intel Xeon).", "BoltzTraP2, band interpolation and Boltzmann transport (8 atoms, 8 bands, 184 irreducible k-points): 6 s on 4 vCPUs (AMD EPYC).", "BoltzTraP2, band interpolation and search for valleys (8 atoms, 8 bands, 184 irreducible k-points): 4 s on 4 vCPUs (AMD EPYC).", "Together these used 9.1 vCPU-minutes."]}}